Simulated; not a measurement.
{"formula": "LiCa2C3H", "space_group": "P4/mbm", "property": "dielectric response", "method": {"name": "r²SCAN perturbation theory, at 0 K", "program": "dft", "known_error": "In our tests against measurements, in r²SCAN, electronic permittivities of main-group and closed-shell compounds were typically 4% too high (65 crystals), and static ones from 20 to 40 were 16% off (20, mostly measured at room temperature)."}, "notes": ["The indices and the reflectance, at normal incidence, hold well below the gap and above the vibrations, and the polarisability is by Clausius and Mossotti's relation. A single permittivity is a mean over directions, and the single index and the reflectance follow from the mean electronic permittivity. The principal indices are listed lowest first, and the birefringence is their spread.", "Tensors have x along a and y in the plane of a and b, and a Born tensor is that of the atom at its site's listed position, with a row for each direction of the field. An element's sites are numbered in the structure's order.", "The listed frequencies are harmonic, at Γ and transverse, with each degenerate set given once. Stability away from Γ wasn't calculated.", "The remaining notes are on the crystal's structure and ground state.", "The gap in r²SCAN is typically 20 to 30% too narrow, by our tests."], "values": {"static_permittivity": 34.7, "electronic_permittivity": 6.23, "ionic_permittivity": 28.5, "refractive_index": 2.5, "principal_refractive_indices": [2.338, 2.571, 2.571], "birefringence": 0.232, "reflectance_below_the_gap": 0.183, "electronic_polarisability_Å3_per_formula_unit": 13.1, "static_permittivity_tensor": [[45.4, 0, 0], [0, 45.4, 0], [0, 0, 13.4]], "electronic_permittivity_tensor": [[6.61, 0, 0], [0, 6.61, 0], [0, 0, 5.47]], "born_charges_e": [{"site": "Li", "mean": 1.13, "tensor": [[1.28, -0.38, 0], [0.38, 1.28, 0], [0, 0, 0.81]]}, {"site": "Ca", "mean": 2.23, "tensor": [[2.04, 0.89, 0], [0.89, 2.04, 0], [0, 0, 2.6]]}, {"site": "C1", "mean": 0.91, "tensor": [[1.79, -2.72, 0], [-2.72, 1.79, 0], [0, 0, -0.86]]}, {"site": "C2", "mean": -2.72, "tensor": [[-2.99, -1.17, 0], [-1.17, -2.99, 0], [0, 0, -2.19]]}, {"site": "H", "mean": -1.04, "tensor": [[-1.18, 0.38, 0], [-0.38, -1.18, 0], [0, 0, -0.76]]}], "infrared_active_frequencies_cm-1": [86, 160, 256, 278, 301, 320, 417, 661, 675, 732, 810, 1106, 1762], "permittivity_that_each_adds": [20.9, 0.33, 0.3, 2.9, 2.44, 0.0, 0.1, 0.0, 0.0, 1.07, 0.11, 0.1, 0.23], "other_optical_frequencies_cm-1": [138, 158, 174, 179, 194, 224, 250, 291, 315, 337, 396, 673, 1103, 1191, 1192], "highest_polar_longitudinal_frequency_cm-1": 1810}, "structure": {"cell": {"a": 6.792, "c": 3.75}, "sites": [["Li", "2a", 0, 0, 0], ["Ca", "4h", 0.1815, 0.6815, 0.5], ["C", "2d", 0, 0.5, 0], ["C", "4g", 0.3624, 0.8624, 0], ["H", "2b", 0, 0, 0.5]], "relaxed_in": "r²SCAN", "starting_structure": "a measured one from the Crystallography Open Database"}, "ground_state": {"method": "r²SCAN", "program": "dft", "energy_above_hull_meV_per_atom": 0, "magnetic_order": "none"}, "notes_on_the_results": {"notes": ["Of the 28.5 that the ions add to the mean permittivity, 20.9 comes from the vibration at 86 cm⁻¹ (kinetic energy 42% Li, 29% Ca and 29% C), 2.90 from that at 278 cm⁻¹ (48% C and 45% Ca) and 2.44 from that at 301 cm⁻¹ (66% C and 32% Ca). The polar vibrations' mean frequency, weighted by what each adds and taken over inverse squares, is 99 cm⁻¹.", "The lowest optical vibration's kinetic energy is 42% Li, 29% Ca and 29% C, and the highest one's 99% C.", "The structure's symmetry forbids piezoelectricity."]}, "run_times": {"this_property": ["r²SCAN DFPT Γ-point phonons, permittivity and Born charges with their ground state (14 atoms, 80 k-points, further k-points of its own for the field's response): 19 s on 16 vCPUs (AMD EPYC).", "r²SCAN DFPT Γ-point phonons with their ground state (14 atoms, 350 k-points): 35 s on 16 vCPUs (AMD EPYC).", "Together these used 14 vCPU-minutes."]}}